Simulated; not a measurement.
{"formula": "InGa3N4", "space_group": "P3m1", "property": "Raman spectrum", "method": {"name": "harmonic modes at Γ, from force constants, Born charges and Raman tensors by perturbation theory in r²SCAN, with Placzek's formula for a powder's areas at 532 nm and 300 K, off resonance", "program": "The DFT code, with our own scripts for the modes, their symmetries and their areas", "known_error": "In our tests on 40 insulators, half of 110 measured Raman lines were met within 1.4%, and nine in ten within 7%; the line of largest area was the one that is measured strongest in 8 of 10 crystals (whose spectra we took from memory), and no efficiency was set against a measured one."}, "notes": ["Strongest means of largest area. Widths aren't calculated, and a narrow line may stand taller.", "Only a few kinds of bond are examined in naming a mode's motion, so it may also stretch others.", "Stability away from Γ wasn't calculated."], "caution": "Some of these results are doubtful; see the notes after them.", "structure": {"cell": {"a": 3.267, "c": 10.718}, "sites": [["In", "1a", 0, 0, 0], ["Ga", "1a", 0, 0, 0.4997], ["Ga", "1b", "1/3", "2/3", 0.2605], ["Ga", "1b", "1/3", "2/3", 0.7387], ["N", "1a", 0, 0, 0.2031], ["N", "1a", 0, 0, 0.6814], ["N", "1b", "1/3", "2/3", 0.4422], ["N", "1b", "1/3", "2/3", 0.9181]], "relaxed_in": "r²SCAN", "starting_structure": "a calculated one from the Alexandria database"}, "values": {"lines_allowed_by_symmetry": 14, "strongest_line_cm-1": 725, "strongest_line_percent_of_area": 38, "strongest_line_efficiency_1e-9_per_cm_per_sr": 450, "total_efficiency_1e-9_per_cm_per_sr": 1200, "lines": [{"frequency_cm-1": 79, "symmetry": "E", "area_percent_of_strongest": 13, "kinetic_energy_and_motion": "In 51%, Ga 37%"}, {"frequency_cm-1": 102, "symmetry": "E", "area_percent_of_strongest": 2, "kinetic_energy_and_motion": "Ga 80%"}, {"frequency_cm-1": 133, "symmetry": "E", "area_percent_of_strongest": 2, "kinetic_energy_and_motion": "Ga 86%"}, {"frequency_cm-1": 203, "symmetry": "A1", "area_percent_of_strongest": 22, "kinetic_energy_and_motion": "In 53%, Ga 39%"}, {"frequency_cm-1": 228, "symmetry": "A1", "area_percent_of_strongest": 15, "kinetic_energy_and_motion": "Ga 88%"}, {"frequency_cm-1": 314, "symmetry": "A1", "area_percent_of_strongest": 10, "kinetic_energy_and_motion": "Ga 87%"}, {"frequency_cm-1": 496, "symmetry": "E", "area_percent_of_strongest": 14, "kinetic_energy_and_motion": "N 84%, Ga 16%; stretches Ga–N"}, {"frequency_cm-1": 506, "symmetry": "E", "area_percent_of_strongest": 12, "kinetic_energy_and_motion": "N 86%; stretches Ga–N"}, {"frequency_cm-1": 512, "symmetry": "E", "area_percent_of_strongest": 15, "kinetic_energy_and_motion": "N 88%; stretches Ga–N"}, {"frequency_cm-1": 522, "symmetry": "A1", "area_percent_of_strongest": 27, "kinetic_energy_and_motion": "N 85%; stretches Ga–N"}, {"frequency_cm-1": 560, "symmetry": "E", "area_percent_of_strongest": 14, "kinetic_energy_and_motion": "N 91%"}, {"frequency_cm-1": 652, "symmetry": "A1", "area_percent_of_strongest": 10, "kinetic_energy_and_motion": "N 94%"}, {"frequency_cm-1": 696, "symmetry": "A1", "area_percent_of_strongest": 5, "kinetic_energy_and_motion": "N 94%; stretches Ga–N"}, {"frequency_cm-1": 725, "symmetry": "A1", "area_percent_of_strongest": 100, "kinetic_energy_and_motion": "N 92%; stretches Ga–N"}], "optical_modes_by_where_symmetry_allows_them": {"Raman and infrared": "7A1 + 7E"}, "mean_electronic_permittivity": 6.13}, "ground_state": {"method": "r²SCAN", "program": "dft", "energy_above_hull_meV_per_atom": 64, "magnetic_order": "none"}, "notes_on_the_results": {"notes": ["In the vibration at 725 cm⁻¹, with the largest move of an atom taken as 0.1 Å, the first-order changes of length include −0.05 to +0.11 Å for Ga–N (1.92 to 1.98 Å long, and changing most at 1.92) and −0.04 to 0.00 Å for In–N (2.08 to 2.18 Å long, and changing most at 2.08).", "For the three strongest lines, the sites with at least 15% of the kinetic energy are: N4 (71%) and N3 (16%) in the A1 line at 725 cm⁻¹; N1 (41%) and N2 (18%) in the A1 line at 522 cm⁻¹; In (53%) and Ga1 (34%) in the A1 line at 203 cm⁻¹. An element's sites are numbered in the structure's order.", "With a least direct gap of only 1.07 eV in r²SCAN, the Raman strengths are rough, and in our test a gap of 1.2 eV gave ZnO the wrong strongest line. They grow fast as a gap narrows, so any error in the gap shows in them, and a laser of 2.33 eV that is near the real gap, or above it, gives other strengths, by resonance.", "Polar modes are given at their transverse frequencies, with only the Raman area that is scattered within about 15 cm⁻¹ of those. Their longitudinal and oblique waves scatter at other frequencies, up to 735 cm⁻¹, and are left out of the lines, the total and the shares.", "The remaining notes are on the crystal's structure and ground state.", "At its size, the gap in r²SCAN is typically 20 to 40% too narrow, by our tests, and can be under half the real one."]}, "run_times": {"this_property": ["r²SCAN DFPT Γ-point phonons, permittivity and Born charges with their ground state (8 atoms, 225 k-points, 972-point k-mesh for the density and further k-points of its own for the field's response): 68 s on 16 vCPUs (AMD EPYC).", "r²SCAN DFPT Raman tensors and χ⁽²⁾ with their ground state (8 atoms, 147 k-points, 1,944-point k-mesh for the density and further k-points of its own for the field's response): 4.2 min on 16 vCPUs (AMD EPYC).", "Together these used 85 vCPU-minutes."]}}